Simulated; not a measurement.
{"formula": "FeRh2", "space_group": "Cmmm", "property": "plasma frequency and Fermi velocity", "method": {"name": "r²SCAN", "program": "The DFT code and BoltzTraP2 26.3.1", "known_error": "In our tests on 28 metals, its plasma frequencies missed the measured ones by 13% in the median and were mostly too high, most of all in the magnets Fe and FeSn, at 1.7 and 2.6 times the measured."}, "notes": ["BoltzTraP2 interpolated the bands from 3996 irreducible k-points. The sums over the Fermi surface are at 300 K, without spin–orbit coupling. The plasma frequency is Drude's, unscreened. All electrons are taken to have one mean free path λ, which isn't calculated. Correlations that make electrons heavier are left out.", "These are the figures of the magnetic order that is given, and can change much with that order.", "The remaining notes are on the crystal's structure and ground state.", "r²SCAN puts the magnetic metals Cr, Fe and Co too low in energy beside many of their compounds, so one that has been made can seem unstable, most of all where that element is among its competing phases.", "r²SCAN can give a metal moments that are too large, or that the real one lacks, and can choose the wrong order."], "structure": {"cell": {"a": 3.804, "b": 11.499, "c": 3.674}, "sites": [["Fe", "4i", 0, 0.3372, 0], ["Rh", "2a", 0, 0, 0], ["Rh", "2c", 0.5, 0, 0.5], ["Rh", "4j", 0, 0.1672, 0.5]], "relaxed_in": "r²SCAN", "starting_structure": "a calculated one from the Alexandria database"}, "values": {"plasma_frequency_eV": 4.25, "rms_fermi_velocity_1e5_m_per_s": 3.19, "resistivity_times_mean_free_path_1e-16_ohm_m2": 9.49, "lowest_plasma_frequency_eV": 2.91, "highest_plasma_frequency_eV": 5.09, "resistivity_times_mean_free_path_along_best_axis_1e-16_ohm_m2": 6.75, "resistivity_times_mean_free_path_along_worst_axis_1e-16_ohm_m2": 20.5}, "ground_state": {"method": "r²SCAN", "program": "dft", "energy_above_hull_meV_per_atom": 60, "magnetic_order": "antiferromagnetic"}, "notes_on_the_results": {"notes": ["The plasma frequency is 5.09 eV along a, 4.45 along c and 2.91 along b, with a root mean square of 4.25. On their own k-mesh, these sums have 0.91 states per eV and atom at the Fermi level.", "The resistivity times λ is 6.75 × 10⁻¹⁶ Ω m² along a, 8.40 along c and 20.5 along b, with a harmonic mean of 9.49."]}, "run_times": {"this_property": ["r²SCAN single point with band energies, 22 runs (12 atoms, 540 k-points, spin-polarised): from 19 s (bands at 90 k-points) to 54 s (bands at 320 k-points) on 16 vCPUs (AMD EPYC), summing to 14 min.", "BoltzTraP2, band interpolation and Boltzmann transport, 4 runs (12 atoms): from 6 s (26 bands, 90 irreducible k-points) to 15 s (28 bands, 1,469 irreducible k-points) on 4 vCPUs (AMD EPYC), summing to 35 s.", "BoltzTraP2, band interpolation and Boltzmann transport (12 atoms, 28 bands, 3,996 irreducible k-points): 56 s on 32 vCPUs (AMD EPYC).", "Together these used 4.2 vCPU-hours."]}}